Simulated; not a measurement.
{"formula": "Co5Ir", "space_group": "C2/m", "property": "magnetic moments under pressure", "method": {"name": "r²SCAN, from cells of slightly less and more volume with the shape and atoms relaxed, at 0 K", "program": "dft", "known_error": "In our tests of r²SCAN on three strongly magnetic metals, the net moment's fall with pressure was within 12% of the measured one in two of them, but three times too small in YFe₂, and in 29 crystals whose d ln m/d ln V was 1 or more, another meta-GGA found no magnetic order in half, and typically differed by a factor of two in the rest."}, "notes": ["The values leave out spin–orbit coupling.", "The remaining notes are on the crystal's structure and ground state.", "r²SCAN puts the magnetic metals Cr, Fe and Co too low in energy beside many of their compounds, so one that has been made can seem unstable, most of all where that element is among its competing phases.", "The magnetic orders were compared without spin–orbit coupling, which is strong on Ir, and can change which is lowest.", "r²SCAN can give a metal moments that are too large, or that the real one lacks, and can choose the wrong order."], "structure": {"cell": {"a": 8.022, "b": 3.597, "c": 5.095, "beta": 108.16}, "sites": [["Co", "2a", 0, 0, 0], ["Co", "4i", 0.3308, 0, 0.159], ["Co", "4i", 0.3339, 0, 0.6748], ["Ir", "2c", 0, 0, 0.5]], "relaxed_in": "r²SCAN", "starting_structure": "a calculated one from the Alexandria database"}, "values": {"log_moment_slope_with_log_volume": 0.46, "hydrostatic_bulk_modulus_GPa": 213}, "ground_state": {"method": "r²SCAN", "program": "dft", "energy_above_hull_meV_per_atom": 17, "magnetic_order": "ferromagnetic"}, "notes_on_the_results": {"notes": ["With 2% less and more volume (steps of 0.02 in ln V), and the shape and atoms relaxed, in the same magnetic order, the pressure changes by +4.44 and −4.09 GPa, which is a bulk modulus of 213 GPa. Each 1% of volume changes a by 0.29%, b by 0.42% and c by 0.28%, and the angles too.", "The integral of the spin density's size, which is 1.95 μB per atom, changes by −0.97% when squeezed and by +0.88% when stretched, so d ln m/d ln V is 0.46. The net moment changes by −0.104 and +0.091 μB per formula unit."]}, "run_times": {"this_property": ["r²SCAN relaxation in a fixed cell, 9 runs (6 atoms, 1,280 k-points, spin-polarised): from 19 s (2 steps) to 61 s (3 steps) on 16 vCPUs, summing to 4.2 min."]}}